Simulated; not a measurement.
{"material": "amorphous Zn₀.₆Sc₀.₄O₁.₂ on SiGe₃", "family": "amorphous insulators on silicon, germanium and other cubic channels", "design": {"channel": "SiGe3", "host": "Zn", "guest": "Sc", "share": 0.4, "nitrogen": 0}, "what": "one periodic stack of amorphous Zn₀.₆Sc₀.₄O₁.₂ and SiGe₃(001), with two interfaces", "formula": "Sc26Zn39Ge64O94Si24", "method": "A stack is periodic, with two abrupt interfaces on SiGe₃(001), and has no native oxide, interlayer, hydrogen or fixed charge. The insulator has just enough extra anions to take the electrons of the faces' cut bonds. The channel is an unstrained, ordered cell of eight atoms, and not a random alloy. The insulator was melted and quenched between the faces by the learned potential PET-MAD, with every mass set to 25 u, under restraints that keep the channel whole, its back bonds free of anions, the anions apart and the film unpolarised. Then r²SCAN relaxed it for up to about eight steps at one k-point, with the channel's inner planes held, and lined up the two sides by the potentials at their atoms. The insulator's edges are medians over 6 cells of the glass alone, which PET-MAD quenched and r²SCAN relaxed. They are from PBE0 with 1/ε∞ of exact exchange, in one snapshot of PET-MAD's zero-point and 300 K vibrations. The channel's edges are HSE06's at r²SCAN's lattice, with the valence edge raised as spin–orbit coupling raises r²SCAN's. The code is our DFT code, but for the channel's lattice and spin–orbit shift and the glass's ε∞, which are VASP's.", "check_against_measurements": {"summary": "This method failed its check, against internal photoemission from one group on 12 channels and photoemission from seven groups on silicon. Between channels, a change in the insulator's conduction edge over the channel's valence edge was 0.68 eV off (root mean square), where 0.5 was allowed and predicting no change gives 0.70. A change of insulator was 0.69 eV off for electrons, against 0.64, and 0.87 for holes, against 0.92. Without silica, both were about twice as far off as predicting no change. Against internal photoemission, the conduction edges of insulators other than silica lay 0.5 eV too low on silicon, on average, and 0.5 eV too high on germanium. Barriers for holes were 0.7 eV too high on average, and Al₂O₃'s and HfO₂'s on silicon 0.9 to 2.3 eV too high. Nine of the alloy channels weren't compared, SiGe among them. The channel's gap, which the barrier for electrons subtracts, is unchecked, as are the density, the permittivity and the bonds.", "properties": {}}, "caveats": ["The potential feels no long-range field, and it sets where the ions near the interface end up, and so the interface's dipole. Melting eight pairs again in r²SCAN moved their mean barriers by up to 0.7 eV, and the standard errors leave that out.", "A stack has a gap if r²SCAN gives it over 0.3 eV at its one k-point. The others are averaged in, and the mean is unsound if they are the majority.", "By our own rule, a cell is partly crystallised if its cations' strongest Bragg peak is over half a perfect crystal's. Glassy ones have 0.15 to 0.4 of it, and some lie between.", "The hybrid's gaps of these glasses can miss those of real films by about 2 eV either way. Silica's is 9.9 eV against a measured 8.9 (Afanas'ev and Stesmans, 2000)."], "this_stack": {"electron_barrier_ev": 0.786, "hole_barrier_ev": 2.776, "r2scan_gap_at_one_k_point_ev": 1.082}, "mean_of_all_stacks": {"electron_barrier_ev": 1.097, "hole_barrier_ev": 2.464, "percent_with_a_gap": 100.0}, "partly_crystallised": false, "strongest_bragg_peak_of_the_cations": 0.178, "mean_atom_of_the_channel_faces": {"bonds_to_insulator_anions": 2.062, "bonds_to_insulator_cations": 0.062, "bonds_along_the_face": 0.0, "share_with_under_four_bonds": 0.0}, "largest_force_left_ev_angstrom": 0.179, "quench_ps": 14.7, "structure_from_learned_potential": {"lattice_angstrom": [[11.229, 0.0, 0.0], [0.0, 11.229, 0.0], [0.0, 0.0, 33.002]], "sites_fractional": [["Ge", 0.0241, 0.0044, 0.4288], ["Ge", 0.2355, 0.2197, 0.4269], ["Ge", 0.0103, 0.4756, 0.4278], ["Ge", 0.2657, 0.7728, 0.4171], ["Ge", 0.4732, 0.9779, 0.4274], ["Ge", 0.771, 0.2878, 0.4309], ["Ge", 0.4891, 0.5236, 0.4233], ["Ge", 0.7209, 0.7281, 0.4249], ["Ge", 0.3717, 0.1165, 0.3819], ["Ge", 0.3708, 0.6304, 0.3757], ["Ge", 0.8725, 0.126, 0.3895], ["Ge", 0.8801, 0.6185, 0.3871], ["Si", 0.1343, 0.3644, 0.3827], ["Si", 0.1264, 0.8853, 0.3787], ["Si", 0.6237, 0.3839, 0.3864], ["Si", 0.6236, 0.8791, 0.3841], ["Si", 0.2501, 0.0011, 0.3382], ["Si", 0.2459, 0.496, 0.3401], ["Si", 0.75, 0.003, 0.3436], ["Si", 0.7494, 0.5004, 0.3426], ["Ge", 0.9986, 0.2466, 0.3424], ["Ge", 0.999, 0.75, 0.3422], ["Ge", 0.5029, 0.252, 0.3434], ["Ge", 0.5057, 0.7565, 0.339], ["Ge", 0.1264, 0.1236, 0.2977], ["Ge", 0.3736, 0.3764, 0.2977], ["Ge", 0.1264, 0.6236, 0.2977], ["Ge", 0.3736, 0.8764, 0.2977], ["Ge", 0.6264, 0.1236, 0.2977], ["Ge", 0.8736, 0.3764, 0.2977], ["Ge", 0.6264, 0.6236, 0.2977], ["Ge", 0.8736, 0.8764, 0.2977], ["Ge", 0.0014, 0.9986, 0.2542], ["Ge", 0.2486, 0.2514, 0.2542], ["Ge", 0.0014, 0.4986, 0.2542], ["Ge", 0.2486, 0.7514, 0.2542], ["Ge", 0.5014, 0.9986, 0.2542], ["Ge", 0.7486, 0.2514, 0.2542], ["Ge", 0.5014, 0.4986, 0.2542], ["Ge", 0.7486, 0.7514, 0.2542], ["Ge", 0.3736, 0.1236, 0.2117], ["Ge", 0.3736, 0.6236, 0.2117], ["Ge", 0.8736, 0.1236, 0.2117], ["Ge", 0.8736, 0.6236, 0.2117], ["Si", 0.1264, 0.3764, 0.2117], ["Si", 0.1264, 0.8764, 0.2117], ["Si", 0.6264, 0.3764, 0.2117], ["Si", 0.6264, 0.8764, 0.2117], ["Si", 0.2486, 0.9986, 0.1701], ["Si", 0.2486, 0.4986, 0.1701], ["Si", 0.7486, 0.9986, 0.1701], ["Si", 0.7486, 0.4986, 0.1701], ["Ge", 0.0014, 0.2514, 0.1701], ["Ge", 0.0014, 0.7514, 0.1701], ["Ge", 0.5014, 0.2514, 0.1701], ["Ge", 0.5014, 0.7514, 0.1701], ["Ge", 0.1264, 0.1236, 0.1276], ["Ge", 0.3736, 0.3764, 0.1276], ["Ge", 0.1264, 0.6236, 0.1276], ["Ge", 0.3736, 0.8764, 0.1276], ["Ge", 0.6264, 0.1236, 0.1276], ["Ge", 0.8736, 0.3764, 0.1276], ["Ge", 0.6264, 0.6236, 0.1276], ["Ge", 0.8736, 0.8764, 0.1276], ["Ge", 0.9996, 0.9974, 0.0807], ["Ge", 0.2478, 0.2542, 0.0839], ["Ge", 0.9985, 0.502, 0.0852], ["Ge", 0.2547, 0.7468, 0.0832], ["Ge", 0.5033, 1.0, 0.0834], ["Ge", 0.7557, 0.2494, 0.0838], ["Ge", 0.5065, 0.4985, 0.0829], ["Ge", 0.7475, 0.755, 0.0824], ["Ge", 0.3801, 0.1376, 0.0415], ["Ge", 0.3789, 0.6168, 0.0388], ["Ge", 0.8732, 0.1266, 0.0362], ["Ge", 0.8864, 0.633, 0.0404], ["Si", 0.1253, 0.3835, 0.0441], ["Si", 0.1389, 0.879, 0.0407], ["Si", 0.6523, 0.3917, 0.0426], ["Si", 0.6387, 0.8919, 0.0405], ["Si", 0.2809, 0.9879, 0.0027], ["Si", 0.2359, 0.5025, 0.0003], ["Si", 0.7413, 0.0874, 0.98], ["Si", 0.7979, 0.489, 0.9979], ["Ge", 0.0006, 0.27, 0.997], ["Ge", 0.0458, 0.7282, 0.9977], ["Ge", 0.5313, 0.2638, 0.0027], ["Ge", 0.4956, 0.7719, 0.0022], ["O", 0.9547, 0.5356, 0.7053], ["O", 0.7111, 0.7456, 0.6881], ["O", 0.341, 0.1689, 0.6215], ["O", 0.518, 0.8014, 0.53], ["Sc", 0.6941, 0.4227, 0.9109], ["Sc", 0.2247, 0.8942, 0.8487], ["Zn", 0.3789, 0.9377, 0.9289], ["O", 0.0872, 0.1272, 0.6814], ["Sc", 0.8844, 0.1859, 0.8996], ["Zn", 0.6706, 0.4667, 0.5614], ["O", 0.5088, 0.0528, 0.473], ["Zn", 0.6409, 0.4808, 0.757], ["O", 0.7732, 0.9566, 0.9623], ["O", 0.9534, 0.0212, 0.8943], ["O", 0.4387, 0.2609, 0.5476], ["Zn", 0.6683, 0.0913, 0.4923], ["O", 0.5008, 0.0934, 0.8348], ["O", 0.9417, 0.1854, 0.8379], ["Zn", 0.5129, 0.4823, 0.8411], ["O", 0.3907, 0.5088, 0.4651], ["O", 0.5347, 0.7411, 0.9498], ["O", 0.9907, 0.9117, 0.4711], ["Zn", 0.3922, 0.151, 0.6778], ["Sc", 0.1213, 0.1495, 0.8264], ["Zn", 0.9076, 0.8937, 0.9269], ["Zn", 0.8448, 0.4355, 0.8306], ["O", 0.3435, 0.0196, 0.5451], ["Sc", 0.8627, 0.8459, 0.5148], ["O", 0.6529, 0.6521, 0.785], ["O", 0.478, 0.4497, 0.73], ["Sc", 0.6385, 0.8858, 0.5621], ["O", 0.4135, 0.4242, 0.6387], ["O", 0.2904, 0.1683, 0.7922], ["O", 0.1633, 0.6179, 0.9787], ["O", 0.6107, 0.5567, 0.8809], ["Zn", 0.8138, 0.8737, 0.6777], ["O", 0.314, 0.2617, 0.4697], ["Zn", 0.7258, 0.9782, 0.7541], ["O", 0.1253, 0.9132, 0.729], ["O", 0.3479, 0.5589, 0.9084], ["Zn", 0.273, 0.3874, 0.6731], ["O", 0.3665, 0.8681, 0.4465], ["Zn", 0.9111, 0.11, 0.6871], ["O", 0.7876, 0.776, 0.9039], ["Zn", 0.9328, 0.5037, 0.5071], ["O", 0.0851, 0.6315, 0.6019], ["O", 0.5866, 0.5109, 0.5175], ["O", 0.7217, 0.3655, 0.7953], ["O", 0.7414, 0.7686, 0.4754], ["O", 0.9678, 0.4165, 0.7873], ["Zn", 0.0739, 0.2338, 0.6312], ["O", 0.0503, 0.5562, 0.9008], ["Zn", 0.1593, 0.7748, 0.5845], ["O", 0.5745, 0.8015, 0.8523], ["O", 0.7058, 0.4644, 0.701], ["Sc", 0.1871, 0.1227, 0.7322], ["O", 0.1686, 0.711, 0.8513], ["O", 0.7415, 0.9803, 0.5247], ["Zn", 0.3432, 0.5585, 0.7233], ["Sc", 0.0073, 0.8462, 0.7727], ["O", 0.3841, 0.2295, 0.9076], ["O", 0.3775, 0.8823, 0.9893], ["O", 0.5837, 0.0149, 0.6011], ["O", 0.1861, 0.6916, 0.4532], ["O", 0.0768, 0.6726, 0.7792], ["O", 0.1909, 0.5292, 0.6955], ["Zn", 0.4471, 0.409, 0.5139], ["Sc", 0.5, 0.7661, 0.7944], ["O", 0.7651, 0.7668, 0.5642], ["O", 0.5974, 0.1187, 0.9864], ["Sc", 0.4699, 0.6847, 0.8922], ["O", 0.0374, 0.2388, 0.9441], ["O", 0.8936, 0.3859, 0.9872], ["O", 0.4557, 0.3429, 0.8202], ["O", 0.3588, 0.7096, 0.7516], ["Sc", 0.9171, 0.6667, 0.5772], ["Sc", 0.2638, 0.6374, 0.8013], ["O", 0.3503, 0.0235, 0.7217], ["O", 0.949, 0.3485, 0.6469], ["O", 0.7276, 0.0338, 0.6954], ["Zn", 0.0902, 0.7771, 0.4954], ["O", 0.3021, 0.4684, 0.5441], ["Zn", 0.3747, 0.1436, 0.5051], ["Sc", 0.0574, 0.5195, 0.6474], ["Zn", 0.2327, 0.0523, 0.5921], ["Zn", 0.6318, 0.0671, 0.6506], ["Zn", 0.3604, 0.8585, 0.5242], ["O", 0.3172, 0.8052, 0.8992], ["O", 0.5365, 0.1945, 0.7618], ["Zn", 0.997, 0.9819, 0.5956], ["O", 0.7732, 0.1053, 0.7893], ["O", 0.5942, 0.6352, 0.4402], ["Sc", 0.8714, 0.0113, 0.8376], ["O", 0.3425, 0.8857, 0.8031], ["O", 0.2509, 0.4791, 0.7753], ["O", 0.0749, 0.9592, 0.8161], ["Zn", 0.2874, 0.8644, 0.7401], ["Sc", 0.2097, 0.1762, 0.9172], ["Zn", 0.592, 0.969, 0.86], ["O", 0.8602, 0.3708, 0.8883], ["O", 0.5372, 0.9889, 0.9171], ["Zn", 0.8665, 0.3871, 0.698], ["Zn", 0.8409, 0.4169, 0.6103], ["O", 0.8791, 0.5834, 0.6301], ["O", 0.5728, 0.9119, 0.769], ["O", 0.0581, 0.1769, 0.7681], ["Sc", 0.4408, 0.0438, 0.7775], ["O", 0.2739, 0.3989, 0.9696], ["O", 0.9299, 0.9651, 0.6514], ["Zn", 0.3911, 0.399, 0.9272], ["O", 0.8592, 0.8653, 0.7393], ["Sc", 0.072, 0.5116, 0.7497], ["O", 0.5478, 0.3373, 0.9525], ["Sc", 0.7444, 0.725, 0.8454], ["Zn", 0.7307, 0.7445, 0.7455], ["Zn", 0.6649, 0.1937, 0.7232], ["Zn", 0.0398, 0.3891, 0.8961], ["O", 0.2323, 0.7426, 0.5301], ["O", 0.2462, 0.0384, 0.9581], ["O", 0.9918, 0.848, 0.5615], ["O", 0.669, 0.4031, 0.6137], ["Zn", 0.3709, 0.208, 0.8481], ["O", 0.6246, 0.2952, 0.8765], ["Zn", 0.1043, 0.9443, 0.6705], ["Sc", 0.6352, 0.215, 0.8195], ["O", 0.5606, 0.2145, 0.6736], ["Sc", 0.5727, 0.1715, 0.9156], ["O", 0.7084, 0.2423, 0.476], ["O", 0.0097, 0.7634, 0.946], ["O", 0.727, 0.0822, 0.8682], ["Sc", 0.5701, 0.3941, 0.6638], ["O", 0.2331, 0.0594, 0.8711], ["O", 0.1731, 0.3787, 0.6243], ["O", 0.1488, 0.2798, 0.8714], ["Sc", 0.1982, 0.655, 0.9121], ["O", 0.7656, 0.5444, 0.9534], ["O", 0.4201, 0.6316, 0.8302], ["O", 0.1833, 0.9064, 0.6209], ["O", 0.1267, 0.1156, 0.4461], ["Sc", 0.3255, 0.3552, 0.5913], ["O", 0.8494, 0.4893, 0.5556], ["O", 0.2941, 0.2627, 0.7125], ["O", 0.7606, 0.1884, 0.9443], ["Sc", 0.3813, 0.3286, 0.7649], ["Zn", 0.8917, 0.6305, 0.9172], ["O", 0.9543, 0.6772, 0.5128], ["O", 0.0813, 0.4861, 0.4765], ["Zn", 0.0187, 0.639, 0.8385], ["Zn", 0.4641, 0.1205, 0.5818], ["O", 0.0767, 0.1267, 0.5872], ["Sc", 0.2424, 0.5658, 0.4992], ["Zn", 0.6007, 0.6745, 0.5033], ["O", 0.8821, 0.3955, 0.449], ["O", 0.8361, 0.2338, 0.72], ["Zn", 0.6565, 0.8562, 0.9342], ["Sc", 0.8999, 0.2467, 0.7793], ["O", 0.8558, 0.8387, 0.8189], ["Zn", 0.7951, 0.6042, 0.6786], ["O", 0.8626, 0.595, 0.8509]]}, "structure_after_r2scan": {"lattice_angstrom": [[11.229, 0.0, 0.0], [0.0, 11.229, 0.0], [0.0, 0.0, 33.002]], "sites_fractional": [["Ge", 0.0221, 0.0021, 0.429], ["Ge", 0.2319, 0.2166, 0.4268], ["Ge", 0.0027, 0.4709, 0.4249], ["Ge", 0.2609, 0.7676, 0.4163], ["Ge", 0.4695, 0.9689, 0.4271], ["Ge", 0.7655, 0.2799, 0.4305], ["Ge", 0.4838, 0.5168, 0.4208], ["Ge", 0.7156, 0.7207, 0.4244], ["Ge", 0.3688, 0.1117, 0.3824], ["Ge", 0.3678, 0.628, 0.3745], ["Ge", 0.8712, 0.1227, 0.3895], ["Ge", 0.8767, 0.6175, 0.3867], ["Si", 0.1321, 0.3616, 0.3824], ["Si", 0.1248, 0.8844, 0.379], ["Si", 0.6205, 0.3773, 0.3862], ["Si", 0.6222, 0.8739, 0.3844], ["Si", 0.2481, 0.9992, 0.3377], ["Si", 0.2433, 0.4935, 0.3392], ["Si", 0.748, 0.0002, 0.3433], ["Si", 0.747, 0.4973, 0.3423], ["Ge", 0.9975, 0.2438, 0.3418], ["Ge", 0.9979, 0.7493, 0.3417], ["Ge", 0.5003, 0.2479, 0.3427], ["Ge", 0.504, 0.7549, 0.3384], ["Ge", 0.1264, 0.1236, 0.2977], ["Ge", 0.3736, 0.3764, 0.2977], ["Ge", 0.1264, 0.6236, 0.2977], ["Ge", 0.3736, 0.8764, 0.2977], ["Ge", 0.6264, 0.1236, 0.2977], ["Ge", 0.8736, 0.3764, 0.2977], ["Ge", 0.6264, 0.6236, 0.2977], ["Ge", 0.8736, 0.8764, 0.2977], ["Ge", 0.0014, 0.9986, 0.2542], ["Ge", 0.2486, 0.2514, 0.2542], ["Ge", 0.0014, 0.4986, 0.2542], ["Ge", 0.2486, 0.7514, 0.2542], ["Ge", 0.5014, 0.9986, 0.2542], ["Ge", 0.7486, 0.2514, 0.2542], ["Ge", 0.5014, 0.4986, 0.2542], ["Ge", 0.7486, 0.7514, 0.2542], ["Ge", 0.3736, 0.1236, 0.2117], ["Ge", 0.3736, 0.6236, 0.2117], ["Ge", 0.8736, 0.1236, 0.2117], ["Ge", 0.8736, 0.6236, 0.2117], ["Si", 0.1264, 0.3764, 0.2117], ["Si", 0.1264, 0.8764, 0.2117], ["Si", 0.6264, 0.3764, 0.2117], ["Si", 0.6264, 0.8764, 0.2117], ["Si", 0.2486, 0.9986, 0.1701], ["Si", 0.2486, 0.4986, 0.1701], ["Si", 0.7486, 0.9986, 0.1701], ["Si", 0.7486, 0.4986, 0.1701], ["Ge", 0.0014, 0.2514, 0.1701], ["Ge", 0.0014, 0.7514, 0.1701], ["Ge", 0.5014, 0.2514, 0.1701], ["Ge", 0.5014, 0.7514, 0.1701], ["Ge", 0.1264, 0.1236, 0.1276], ["Ge", 0.3736, 0.3764, 0.1276], ["Ge", 0.1264, 0.6236, 0.1276], ["Ge", 0.3736, 0.8764, 0.1276], ["Ge", 0.6264, 0.1236, 0.1276], ["Ge", 0.8736, 0.3764, 0.1276], ["Ge", 0.6264, 0.6236, 0.1276], ["Ge", 0.8736, 0.8764, 0.1276], ["Ge", 0.9979, 0.9968, 0.0811], ["Ge", 0.2491, 0.2526, 0.0844], ["Ge", 0.9961, 0.5028, 0.0852], ["Ge", 0.2548, 0.7479, 0.0845], ["Ge", 0.503, 0.9986, 0.0828], ["Ge", 0.7566, 0.2468, 0.0831], ["Ge", 0.5069, 0.4978, 0.0835], ["Ge", 0.7462, 0.7561, 0.0817], ["Ge", 0.3764, 0.1341, 0.0398], ["Ge", 0.3821, 0.6226, 0.041], ["Ge", 0.8734, 0.1222, 0.0348], ["Ge", 0.8802, 0.6295, 0.0382], ["Si", 0.1269, 0.3842, 0.0461], ["Si", 0.136, 0.8753, 0.0414], ["Si", 0.6473, 0.3863, 0.0416], ["Si", 0.6428, 0.897, 0.0386], ["Si", 0.2769, 0.9808, 0.0021], ["Si", 0.2431, 0.5049, 0.0054], ["Si", 0.7409, 0.0719, 0.9792], ["Si", 0.7925, 0.4782, 0.9968], ["Ge", 0.0051, 0.2712, 0.0001], ["Ge", 0.0476, 0.7223, 0.9978], ["Ge", 0.5298, 0.2547, 0.0013], ["Ge", 0.4981, 0.7709, 0.0023], ["O", 0.9463, 0.5005, 0.6997], ["O", 0.7198, 0.7272, 0.6861], ["O", 0.3247, 0.1558, 0.6182], ["O", 0.5077, 0.782, 0.5278], ["Sc", 0.679, 0.3952, 0.9094], ["Sc", 0.2146, 0.8733, 0.8475], ["Zn", 0.3684, 0.9114, 0.9286], ["O", 0.0806, 0.1146, 0.6765], ["Sc", 0.8215, 0.1563, 0.887], ["Zn", 0.661, 0.4392, 0.5542], ["O", 0.5058, 0.0436, 0.4727], ["Zn", 0.6221, 0.4711, 0.7519], ["O", 0.7657, 0.9393, 0.9603], ["O", 0.9609, 0.0078, 0.8968], ["O", 0.4267, 0.2474, 0.5465], ["Zn", 0.6661, 0.0808, 0.4924], ["O", 0.4832, 0.0796, 0.8333], ["O", 0.9179, 0.138, 0.8314], ["Zn", 0.4976, 0.4685, 0.8361], ["O", 0.3795, 0.5036, 0.4613], ["O", 0.5248, 0.7348, 0.9487], ["O", 0.9829, 0.9046, 0.4701], ["Zn", 0.3756, 0.1386, 0.6749], ["Sc", 0.1023, 0.1277, 0.8229], ["Zn", 0.9044, 0.8789, 0.9291], ["Zn", 0.8293, 0.4166, 0.8268], ["O", 0.3337, 0.0038, 0.5415], ["Sc", 0.8533, 0.8343, 0.5134], ["O", 0.6393, 0.6447, 0.7833], ["O", 0.4577, 0.4394, 0.7322], ["Sc", 0.6262, 0.8664, 0.5605], ["O", 0.3987, 0.4066, 0.6352], ["O", 0.2691, 0.1512, 0.7893], ["O", 0.1647, 0.6116, 0.9811], ["O", 0.5907, 0.5276, 0.8804], ["Zn", 0.8019, 0.8733, 0.679], ["O", 0.3153, 0.2567, 0.4697], ["Zn", 0.7065, 0.9683, 0.7556], ["O", 0.1137, 0.8949, 0.7236], ["O", 0.3245, 0.5428, 0.9073], ["Zn", 0.2604, 0.3742, 0.6703], ["O", 0.362, 0.8598, 0.4476], ["Zn", 0.8963, 0.1179, 0.674], ["O", 0.7859, 0.7561, 0.9026], ["Zn", 0.9204, 0.4866, 0.5025], ["O", 0.0724, 0.6315, 0.6022], ["O", 0.5681, 0.4899, 0.5132], ["O", 0.6803, 0.3753, 0.7976], ["O", 0.7326, 0.7556, 0.4754], ["O", 0.9424, 0.3876, 0.7826], ["Zn", 0.0662, 0.2173, 0.6255], ["O", 0.0317, 0.5288, 0.9087], ["Zn", 0.1495, 0.7676, 0.5799], ["O", 0.5597, 0.7786, 0.8528], ["O", 0.6874, 0.4484, 0.6958], ["Sc", 0.172, 0.1061, 0.728], ["O", 0.1434, 0.6912, 0.8504], ["O", 0.7318, 0.9658, 0.5252], ["Zn", 0.3281, 0.5466, 0.7221], ["Sc", 0.0009, 0.8295, 0.7663], ["O", 0.3544, 0.2183, 0.907], ["O", 0.3767, 0.8778, 0.9899], ["O", 0.5656, 0.9944, 0.5991], ["O", 0.1756, 0.6844, 0.4505], ["O", 0.0598, 0.653, 0.7744], ["O", 0.1807, 0.5161, 0.6938], ["Zn", 0.4257, 0.3886, 0.5077], ["Sc", 0.4825, 0.7501, 0.7941], ["O", 0.7564, 0.7495, 0.5636], ["O", 0.5958, 0.1122, 0.982], ["Sc", 0.451, 0.6639, 0.8924], ["O", 0.0626, 0.2484, 0.9503], ["O", 0.8959, 0.3825, 0.9883], ["O", 0.4321, 0.3231, 0.8215], ["O", 0.3392, 0.694, 0.7517], ["Sc", 0.9048, 0.6471, 0.5739], ["Sc", 0.2419, 0.6158, 0.8009], ["O", 0.3361, 0.0072, 0.7192], ["O", 0.9032, 0.2744, 0.6413], ["O", 0.6949, 0.0099, 0.6953], ["Zn", 0.0776, 0.7646, 0.4922], ["O", 0.2855, 0.4525, 0.5406], ["Zn", 0.3679, 0.129, 0.5029], ["Sc", 0.0551, 0.5154, 0.645], ["Zn", 0.2217, 0.0353, 0.5873], ["Zn", 0.6093, 0.0462, 0.6491], ["Zn", 0.3532, 0.8451, 0.5174], ["O", 0.303, 0.7858, 0.8972], ["O", 0.502, 0.1869, 0.758], ["Zn", 0.9815, 0.97, 0.5913], ["O", 0.7222, 0.1188, 0.7827], ["O", 0.5876, 0.628, 0.4385], ["Sc", 0.8947, 0.9563, 0.8437], ["O", 0.328, 0.8712, 0.8015], ["O", 0.2268, 0.4593, 0.7747], ["O", 0.0654, 0.9322, 0.8137], ["Zn", 0.2765, 0.8473, 0.7357], ["Sc", 0.177, 0.1483, 0.9148], ["Zn", 0.5762, 0.9521, 0.8558], ["O", 0.842, 0.3428, 0.8836], ["O", 0.5215, 0.9748, 0.9144], ["Zn", 0.847, 0.3627, 0.6913], ["Zn", 0.8345, 0.3801, 0.6033], ["O", 0.8754, 0.5424, 0.6256], ["O", 0.5556, 0.8989, 0.7709], ["O", 0.0396, 0.1481, 0.764], ["Sc", 0.4205, 0.0282, 0.7759], ["O", 0.3046, 0.4033, 0.9791], ["O", 0.9127, 0.9598, 0.6475], ["Zn", 0.366, 0.3856, 0.9263], ["O", 0.8414, 0.8614, 0.7417], ["Sc", 0.0541, 0.487, 0.7478], ["O", 0.5373, 0.3197, 0.949], ["Sc", 0.7288, 0.7002, 0.845], ["Zn", 0.7204, 0.7294, 0.7431], ["Zn", 0.6453, 0.1736, 0.7223], ["Zn", 0.0149, 0.3605, 0.9006], ["O", 0.2223, 0.7307, 0.5268], ["O", 0.2382, 0.0201, 0.9564], ["O", 0.9812, 0.8331, 0.5589], ["O", 0.6581, 0.377, 0.607], ["Zn", 0.3427, 0.1824, 0.847], ["O", 0.6352, 0.2369, 0.8775], ["Zn", 0.0895, 0.9369, 0.6653], ["Sc", 0.5964, 0.2182, 0.813], ["O", 0.5444, 0.1977, 0.6713], ["Sc", 0.527, 0.1544, 0.9164], ["O", 0.7093, 0.2314, 0.4764], ["O", 0.0198, 0.7577, 0.9458], ["O", 0.7362, 0.0046, 0.865], ["Sc", 0.5609, 0.3724, 0.656], ["O", 0.2224, 0.0415, 0.8664], ["O", 0.151, 0.3683, 0.6223], ["O", 0.1157, 0.2513, 0.8689], ["Sc", 0.1706, 0.6367, 0.9122], ["O", 0.7518, 0.5174, 0.951], ["O", 0.4014, 0.614, 0.8291], ["O", 0.1753, 0.8936, 0.6181], ["O", 0.1252, 0.1119, 0.4474], ["Sc", 0.3103, 0.3399, 0.5873], ["O", 0.8387, 0.4666, 0.5513], ["O", 0.2773, 0.2498, 0.71], ["O", 0.7805, 0.1701, 0.9454], ["Sc", 0.3592, 0.3127, 0.7632], ["Zn", 0.8763, 0.6039, 0.9146], ["O", 0.9443, 0.6612, 0.5112], ["O", 0.0749, 0.4782, 0.4734], ["Zn", 0.9846, 0.6534, 0.8318], ["Zn", 0.4513, 0.1045, 0.5794], ["O", 0.0671, 0.1107, 0.5813], ["Sc", 0.2326, 0.557, 0.496], ["Zn", 0.5867, 0.6548, 0.5006], ["O", 0.8746, 0.392, 0.4476], ["O", 0.8186, 0.2135, 0.7164], ["Zn", 0.6502, 0.8446, 0.9297], ["Sc", 0.8816, 0.2151, 0.775], ["O", 0.8678, 0.7898, 0.8186], ["Zn", 0.7859, 0.5815, 0.672], ["O", 0.8479, 0.5696, 0.8514]]}, "definitions": "The barrier for holes is the channel's valence edge less the insulator's, and that for electrons is the insulator's conduction edge less the channel's. By our own rule, the glass's valence edge passes over one filled level for every 20 anions, which in oxides usually puts it 0.2 to 0.7 eV under the highest, and with nitrogen can put it further. Its conduction edge passes over up to as many empty levels that are spread over fewer than ten atoms.", "run_times": ["r²SCAN and HSE06 on the channel's crystal in our DFT code (8 atoms): 227 s on 16 vCPUs (AMD EPYC).", "melt, quench and vibrations of the glass with PET-MAD, 6 runs (121 atoms): 1,532 to 2,779 s each on 4 vCPUs (AMD EPYC, Intel Xeon).", "r²SCAN relaxation of the glass in our DFT code, 6 runs (121 atoms): 198 to 556 s each on 16 vCPUs (AMD EPYC, Intel Xeon).", "levels of the glass in our DFT code, once with HSE06 and twice with dielectric-dependent PBE0, 6 runs (121 atoms): 420 to 1,261 s each on 16 vCPUs (AMD EPYC, Intel Xeon).", "melt and quench of the insulator on the channel with PET-MAD, 10 runs (247 atoms): 689 to 1,807 s each on 16 vCPUs (AMD EPYC, Intel Xeon).", "r²SCAN relaxation of the stack in our DFT code, 10 runs (247 atoms): 240 to 1,325 s each on 16 vCPUs (AMD EPYC, Intel Xeon)."]}